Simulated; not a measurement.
{"formula": "RuIr2Ga3", "space_group": "Cmmm", "property": "Mössbauer parameters", "of": {"nucleus": "99Ru"}, "method": {"name": "r²SCAN", "program": "dft", "known_error": "In our tests its isomer shifts missed 11 measured ones by 0.06 mm/s on average, of a range of 1.9."}, "notes": ["The parameters are for atoms at rest. Velocities are for the γ ray of 89.4 keV.", "The isomer shift is against Ru metal, from the density at the nucleus by a straight line that is fitted to the measured shifts of 11 sites. Four of those are complex ions, which we calculated in salts of our own choice. We haven't compared this nucleus's calculated couplings with measured ones.", "Spin–orbit coupling is left out, which can move the gradients at and beside Ir. In our tests it moved some heavy elements' by next to nothing, and Bi's in Bi₂Se₃ by over half."], "caution": "Some of these results are doubtful; see the notes after them.", "structure": {"cell": {"a": 4.257, "b": 12.779, "c": 6.023}, "sites": [["Ru", "4i", 0, 0.3349, 0], ["Ir", "2a", 0, 0, 0], ["Ir", "2d", 0, 0, 0.5], ["Ir", "4j", 0, 0.3348, 0.5], ["Ga", "4l", 0, 0.5, 0.2454], ["Ga", "8n", 0, 0.1688, 0.2433]], "relaxed_in": "r²SCAN", "starting_structure": "a calculated one from the Alexandria database"}, "values": {"sites": {"Ru": {"isomer_shift_mm_per_s": -0.64, "quadrupole_coupling_mm_per_s": null}}}, "ground_state": {"method": "r²SCAN", "program": "dft", "energy_above_hull_meV_per_atom": 4, "magnetic_order": "none"}, "notes_on_the_results": {"notes": ["At Ru the quadrupole coupling comes out as 0.11 mm/s in size. That isn't given as a value, since a coarser mesh of k-points changes it by 0.03 mm/s."]}, "run_times": {"this_property": ["r²SCAN single point with electric field gradients (12 atoms, 1,152 k-points): 17 s on 16 vCPUs (AMD EPYC).", "r²SCAN single point with electric field gradients (12 atoms, 540 k-points): 38 s on 4 vCPUs (AMD EPYC).", "Together these used 7.1 vCPU-minutes."]}}